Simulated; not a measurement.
{"formula": "TiO", "space_group": "P-62m", "property": "phonon spectrum", "method": {"name": "harmonic phonons by finite displacements in r²SCAN+U", "program": "The DFT code for the forces and phonopy 4.13 for the interpolation, with our own scripts for the force constants and sums", "known_error": "In our tests on crystals that r²SCAN makes magnetic metals, the highest optical frequency at Γ, without any longitudinal shift, was typically 4% from the measured one and at worst 19% (12 crystals), but it gave a stable ferromagnet (hcp Co) a large imaginary mode in two programs."}, "notes": ["The force constants are from frozen waves at 6 distinct wavevectors, on a superlattice that is at least 10 Å across.", "The electrons are smeared by 0.15 eV, which weakens any anomaly that comes from the Fermi surface.", "The sums over the modes are given whether or not the crystal survives to each temperature, and leave out anharmonicity, thermal expansion, the electrons' part and the spins' part.", "The k-points can move a metal's low modes far: in our tests a denser mesh raised one by half in one metal, and made a large imaginary one real in another.", "The spectrum is that of this magnetic state, and weak moments that the real metal lacks could hide an instability.", "An instability that the Fermi surface causes between the calculated wavevectors could be missed, as could a weak one to a uniform strain.", "The Debye temperature is that of a Debye spectrum with the same mean frequency, and can lie far from the usual one, which rests on the sound waves.", "The dispersion's lines are in the reciprocal axes of the conventional cell, and run from Γ up to the wave that doubles the primitive cell. A point with * is interpolated, which is least sure for the lowest branches, and can make a real mode imaginary.", "The remaining notes are on the crystal's structure and ground state.", "r²SCAN+U can choose the wrong magnetic order, or give one to a crystal that really has none.", "A U can give moments to a compound with one d electron that really has none, as it does the metal SrVO₃, and VO₂, whose ions really pair."], "caution": "Some of these results are doubtful; see the notes after them.", "values": {"has_imaginary_modes": false, "highest_frequency_cm-1": 599, "optical_frequencies_at_gamma_cm-1": [241, 267, 267, 324, 353, 353, 453, 453, 477, 477, 491, 532, 551, 568, 568], "frequencies_at_zone_boundary_cm-1": {"M": [150, 187, 188, 194, 220, 259, 274, 277, 351, 460, 470, 489, 499, 501, 521, 554, 568, 573], "L": [217, 244, 245, 256, 259, 261, 281, 360, 397, 438, 449, 450, 452, 499, 515, 575, 590, 590], "A": [231, 242, 242, 268, 268, 268, 268, 332, 416, 436, 436, 470, 470, 470, 535, 581, 587, 587]}, "dispersion_cm-1": {"(ζ, 0, 0)": {"ζ = 0": [0, 0, 0, 241, 267, 267, 324, 353, 353, 453, 453, 477, 477, 491, 532, 551, 568, 568], "ζ = 1/8*": [48, 51, 81, 238, 258, 262, 315, 350, 353, 454, 459, 470, 476, 507, 531, 549, 567, 569], "ζ = 1/4*": [93, 101, 156, 230, 236, 248, 293, 337, 352, 456, 468, 473, 474, 522, 532, 541, 566, 572], "ζ = 3/8*": [131, 148, 204, 215, 223, 235, 270, 313, 352, 459, 470, 478, 489, 512, 530, 548, 566, 574], "ζ = 1/2": [150, 187, 188, 194, 220, 259, 274, 277, 351, 460, 470, 489, 499, 501, 521, 554, 568, 573]}, "(ζ, ζ, 0)": {"ζ = 0": [0, 0, 0, 241, 267, 267, 324, 353, 353, 453, 453, 477, 477, 491, 532, 551, 568, 568], "ζ = 1/6*": [107, 116, 174, 227, 231, 242, 285, 337, 346, 458, 470, 473, 477, 525, 532, 538, 565, 574], "ζ = 1/4*": [151, 168, 188, 215, 217, 251, 256, 320, 333, 463, 470, 485, 495, 514, 523, 537, 571, 578], "ζ = 1/3*": [176, 176, 195, 199, 220, 220, 300, 300, 318, 465, 469, 502, 502, 509, 509, 533, 577, 577], "ζ = 1/2": [150, 187, 188, 194, 220, 259, 274, 277, 351, 460, 470, 489, 499, 501, 521, 554, 568, 573]}, "(0, 0, ζ)": {"ζ = 0": [0, 0, 0, 241, 267, 267, 324, 353, 353, 453, 453, 477, 477, 491, 532, 551, 568, 568], "ζ = 1/8*": [77, 77, 121, 253, 269, 269, 325, 340, 340, 453, 453, 478, 478, 498, 539, 551, 571, 571], "ζ = 1/4": [147, 147, 203, 274, 274, 295, 314, 314, 328, 449, 449, 477, 477, 512, 540, 556, 578, 578], "ζ = 3/8*": [206, 206, 228, 272, 272, 289, 289, 331, 366, 440, 440, 472, 472, 506, 529, 573, 584, 584], "ζ = 1/2": [231, 242, 242, 268, 268, 268, 268, 332, 416, 436, 436, 470, 470, 470, 535, 581, 587, 587]}}, "density_of_states": {"bin_width_cm-1": 40, "percent_of_modes": [0, 0, 1, 2, 4, 12, 15, 5, 8, 2, 1, 19, 8, 9, 13]}, "mean_frequency_cm-1": 384, "mean_frequency_by_element_cm-1": {"Ti": 293, "O": 475}, "debye_temperature_of_the_mean_frequency_K": 737, "widest_gap_cm-1": 20, "branch_groups": [{"branches": 9, "range_cm-1": [0, 416], "kinetic_energy_percent": {"Ti": 87, "O": 13}}, {"branches": 9, "range_cm-1": [436, 599], "kinetic_energy_percent": {"O": 87, "Ti": 13}}], "zero_point_energy_meV_per_atom": 71.4, "vibrational_free_energy_meV_per_atom": {"50 K": 71, "100 K": 71, "200 K": 66, "298 K": 53, "600 K": -19, "1000 K": -170}, "vibrational_entropy_J_per_K_mol_atoms": {"50 K": 0.2, "100 K": 2.0, "200 K": 8.5, "298 K": 15.1, "600 K": 29.9, "1000 K": 42.1}, "isochoric_heat_capacity_J_per_K_mol_atoms": {"50 K": 0.9, "100 K": 5.2, "200 K": 13.9, "298 K": 18.6, "600 K": 23.1, "1000 K": 24.2}, "isochoric_specific_heat_at_298_K_J_per_g_K": 0.583, "mean_on_site_force_constant_N_per_m": {"Ti": 274, "O": 223}, "rms_displacement_along_one_axis_at_298_K_Å": {"Ti": 0.054, "O": 0.062}, "rms_displacement_along_one_axis_at_0_K_Å": {"Ti": 0.037, "O": 0.049}, "rms_displacement_by_axis_at_298_K_Å": {"Ti": {"c": 0.053, "perpendicular to c": 0.055}, "O": {"c": 0.064, "perpendicular to c": 0.061}}}, "measured": ["Measured on TiO (cubic, Fm-3m): Debye temperature 612 K.", "Measured on TiO (phase not stated): Debye temperature 410 K.", "Measured on TiO (α): heat capacity 9.55 cal/(mol K) (298 K).", "Measured on TiO (phase not stated): heat capacity 39.96 J/(mol K) (298 K).", "Measured on TiO (phase not stated): standard entropy 34.85 J/(mol K), or 17.43 J/(K·mol of atoms) (298 K).", "Measured on TiO (phase not stated): standard entropy 8.31 cal/(mol K) (298 K, low-temperature calorimetry).", "Measured on TiO (α): standard entropy 34.8 J/(mol K) (298.15 K)."], "structure": {"cell": {"a": 5.009, "c": 2.893}, "sites": [["Ti", "1a", 0, 0, 0], ["Ti", "2d", "1/3", "2/3", 0.5], ["O", "3f", 0.3917, 0, 0]], "relaxed_in": "r²SCAN+U (U = 1.4 eV on Ti)", "starting_structure": "a calculated one from the Materials Project"}, "ground_state": {"method": "r²SCAN+U", "program": "dft", "energy_above_hull_meV_per_atom": 13, "magnetic_order": "antiferromagnetic"}, "notes_on_the_results": {"notes": ["The zone's boundary is listed only where a wave doubles the cell. The softest mode there has 76% of its kinetic energy on Ti and 24% on O, and moves the atoms mostly perpendicular to c. O moves furthest.", "It's calculated as a metal, without LO–TO splitting, so if the real crystal has a gap, the top of each band of modes may be too low.", "The forces are those of its calculated antiferromagnetic order at 0 K.", "The remaining notes are on the crystal's structure and ground state.", "The lowest calculated mixture of competing phases rests on the fitted energy of Ti, with which that metal's compounds are usually off by 0.1 eV for each of its atoms, and seldom by over 0.3. Alloys and other metal-rich compounds of Ti are left out in r²SCAN+U, and one of them might lower the mixture.", "The crystal comes out as a metal with its U, which suits insulators: a U favours moments, and an order of charges or orbitals that would open a gap can be missed."]}, "run_times": {"this_property": ["r²SCAN+U single point, 27 runs (spin-polarised): from 15 s (12 atoms, 10×10×10 k-mesh) to 9.1 min (24 atoms, 500 k-points) on 16 vCPUs, summing to 2.0 h.", "phonopy, phonon spectrum and thermal properties from given force constants (6 atoms): 1 s on 4 vCPUs (AMD EPYC).", "phonopy, phonon density of states from given force constants (6 atoms): 1 s on 4 vCPUs (AMD EPYC).", "phonopy, phonon dispersion from given force constants (6 atoms): 1 s on 4 vCPUs (AMD EPYC).", "Together these used 33 vCPU-hours."]}}